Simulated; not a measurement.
{"formula": "PbF2", "space_group": "Fm-3m", "property": "relaxed structure and ground state", "method": {"name": "RPBE", "program": "dft", "in_general": "The crystal is relaxed with density functional theory in a plane-wave PAW code, using RPBE, a GGA functional, with spin. DFT starts from a learned potential's guess (PET-MAD or PET-OMat) where that lies near the starting structure, and from the starting structure too where the guess goes far. A few collinear magnetic orders are tried wherever a moment survives, and the relaxation keeps the starting symmetry unless such an order lowers it. All this is at 0 K, for perfectly ordered crystals, without zero-point energy, spin–orbit coupling, a Hubbard U or long-range dispersion forces.", "caveats": ["Spin–orbit coupling, which is left out, may narrow this gap. In our tests on 186 insulators with lead, pooled over methods from PBE and r²SCAN to hybrids and G₀W₀, it took 0.3 eV off the gap in the median, and up to 1.4."]}, "structure": {"cell": {"a": 6.099}, "sites": [["Pb", "4a", 0, 0, 0], ["F", "8c", 0.25, 0.25, 0.25]], "relaxed_in": "RPBE", "starting_structure": "a measured one from the Crystallography Open Database", "before_relaxation": {"space_group": "Fm-3m", "cell": {"a": 5.94}, "sites": [["Pb", "4a", 0, 0, 0], ["F", "8c", 0.25, 0.25, 0.25]]}}, "values": {"volume_Å3_per_atom": 18.91, "density_g_per_cm3": 7.18, "formation_energy_eV_per_atom": -2.306, "band_gap_eV": 4.53, "least_direct_gap_eV": 4.67, "magnetic_order": "none"}, "measured": ["Measured at an unlisted temperature: a = 5.940 Å (Achary and Tyagi, Powder Diffraction, 2005; COD 9014557). The relaxed volume is 8.2% larger."], "notes_on_the_results": {"notes": ["Relaxed PbF₂: space group Fm-3m, 3 atoms in the primitive cell, 18.91 Å³ per atom, 7.18 g/cm³", "Neighbours: Pb has 8 F at 2.64 Å [PbF₈ cube]. F has 4 Pb at 2.64 Å.", "Formation energy: −2.306 eV per atom, from fcc Pb (space group Fm-3m) and F₂ molecules.", "Magnetism: no moments survive from a start with parallel spins.", "Band gap (RPBE): 4.53 eV, indirect, from L to X. The least direct gap is 4.67 eV, at X. Spin–orbit coupling, which is left out, may narrow this gap. In our tests on 186 insulators with lead, pooled over methods from PBE and r²SCAN to hybrids and G₀W₀, it took 0.3 eV off the gap in the median, and up to 1.4."]}, "run_times": {"this_calculation": ["RPBE single point (3 atoms, 6×6×6 k-mesh, spin-polarised): 1 s on 4 vCPUs (Intel Xeon).", "RPBE relaxation, 2 runs (3 atoms): 3 s (9×9×9 k-mesh, 2 steps) and 4 s (6×6×6 k-mesh, 6 steps) on 4 vCPUs (Intel Xeon).", "RPBE single point with band energies, 2 runs (3 atoms, 6×6×6 k-mesh): 1 s (bands at 47 k-points) and 1 s (bands at 12 k-points) on 4 vCPUs (Intel Xeon).", "Together these used 40 vCPU-seconds."]}}